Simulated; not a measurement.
{"formula": "Ti4Ni2Pd3", "space_group": "C2/m", "property": "plasma frequency and Fermi velocity", "method": {"name": "r²SCAN", "program": "The DFT code and BoltzTraP2 26.3.1", "known_error": "In our tests on 28 metals, its plasma frequencies missed the measured ones by 13% in the median and were mostly too high, most of all in the magnets Fe and FeSn, at 1.7 and 2.6 times the measured."}, "notes": ["BoltzTraP2 interpolated the bands from 3209 irreducible k-points. The sums over the Fermi surface are at 300 K, without spin–orbit coupling. The plasma frequency is Drude's, unscreened. All electrons are taken to have one mean free path λ, which isn't calculated. Correlations that make electrons heavier are left out.", "These are the figures of the magnetic order that is given, and can change much with that order.", "The remaining notes are on the crystal's structure and ground state.", "r²SCAN can give a metal moments that are too large, or that the real one lacks, and can choose the wrong order."], "caution": "The crystal's structure or ground state is in some doubt; see the notes after the results.", "values": {"plasma_frequency_eV": 2.98, "rms_fermi_velocity_1e5_m_per_s": 2.32, "resistivity_times_mean_free_path_1e-16_ohm_m2": 14.7, "lowest_plasma_frequency_eV": 2.56, "highest_plasma_frequency_eV": 3.42, "resistivity_times_mean_free_path_along_best_axis_1e-16_ohm_m2": 13.3, "resistivity_times_mean_free_path_along_worst_axis_1e-16_ohm_m2": 18.6, "spin_polarisation_of_current_percent": -6}, "structure": {"cell": {"a": 8.591, "b": 3.754, "c": 8.32, "beta": 104.58}, "sites": [["Ti", "4i", 0.0244, 0, 0.333], ["Ti", "4i", 0.3301, 0, 0.114], ["Ni", "4i", 0.3337, 0, 0.7882], ["Pd", "2a", 0, 0, 0], ["Pd", "4i", 0.3367, 0, 0.4365]], "relaxed_in": "r²SCAN", "starting_structure": "a calculated one from the Alexandria database"}, "ground_state": {"method": "r²SCAN", "program": "dft", "energy_above_hull_meV_per_atom": 81, "magnetic_order": "ferromagnetic", "kind_of_order_is_decided_in_this_method": false}, "notes_on_the_results": {"notes": ["The plasma frequency is 3.42 eV at 8° from [10−1], 2.89 along b and 2.56 at 10° from [101], with a root mean square of 2.98.", "The resistivity times λ is 18.6 × 10⁻¹⁶ Ω m² at 14° from [101] and 13.3 across that direction, with a harmonic mean of 14.7.", "The mean plasma frequency is 2.05 eV for the majority spin and 2.16 eV for the minority spin, which add in squares. In these sums the two spins have 0.55 and 0.36 states per eV and atom, with root-mean-square velocities of 2.05 and 2.68 × 10⁵ m/s. With one relaxation time, the current's spin polarisation is 6%, in favour of the minority spin.", "The remaining notes are on the crystal's structure and ground state.", "The magnetic order is undecided, since the lowest states are too close to rank with confidence."]}, "run_times": {"this_property": ["r²SCAN single point with band energies, 14 runs (9 atoms, 810 k-points, spin-polarised): from 34 s (bands at 164 k-points) to 65 s (bands at 404 k-points) on 16 vCPUs (AMD EPYC), summing to 11 min.", "BoltzTraP2, band interpolation and Boltzmann transport, 3 runs (9 atoms): from 5 s (13 bands, 164 irreducible k-points) to 11 s (15 bands, 1,214 irreducible k-points) on 4 vCPUs (Intel Xeon), summing to 22 s.", "BoltzTraP2, band interpolation and Boltzmann transport (9 atoms, 15 bands, 3,209 irreducible k-points): 30 s on 32 vCPUs (Intel Xeon).", "Together these used 3.2 vCPU-hours."]}}